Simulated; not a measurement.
{"formula": "B", "space_group": "Pnnm", "property": "band gap", "method": {"name": "HSE06, without phonons or spin–orbit coupling, but for the values that name the coupling", "program": "dft", "known_error": "In our tests on 150 semiconductors to which it gave 1 to 4 eV, HSE06 missed the measured gap by 0.3 eV on average, and was up to about 1 eV too narrow in ionic ones."}, "notes": ["HSE06's band edges were sought on its k-mesh, at points where the ground state's bands lie at or near their edges, and where its own levels pointed to a narrower gap. So a place that symmetry doesn't fix is usually taken from those bands, and is only rough.", "Coordinates of k are in the reciprocal axes of the conventional cell.", "The remaining notes are on the crystal's structure and ground state.", "A real form can lie above another if it is made at high pressure or temperature. DFT can also misrank two forms, as r²SCAN puts rutile above anatase, and hcp Co above bcc."], "caution": "The crystal's structure or ground state is in some doubt; see the notes after the results.", "values": {"band_gap_eV": 2.21, "gap_type": "indirect", "valence_top_at": "near k = (0, 0.16, 0.36)", "conduction_bottom_at": "near k = (0.17, 0.37, 0.5)", "least_direct_gap_eV": 2.39, "least_direct_gap_at": "near k = (0.12, 0.31, 0.46)", "band_gap_with_spin_orbit_eV": 2.21}, "measured": ["The measured band gap is 2.1 eV, at an unstated temperature, by optical absorption, taken here to be of the form with space group Pnnm (Zarechnaya, thesis, 2010).", "A measured gap includes the effects of vibrations and of spin–orbit coupling, which usually narrow it, and an optical one is lower again by the exciton's binding. Where the gap is indirect, a value that isn't said to be direct or indirect may be the lowest direct gap.", "Measured: band gap 2.1 eV (γ (orthorhombic))."], "structure": {"cell": {"a": 5.031, "b": 5.6, "c": 6.935}, "sites": [["B", "4g", 0.1479, 0.2292, 0], ["B", "4g", 0.3302, 0.9807, 0], ["B", "4g", 0.3357, 0.4924, 0], ["B", "8h", 0.1531, 0.4072, 0.2081], ["B", "8h", 0.1606, 0.7192, 0.1253]], "relaxed_in": "r²SCAN", "starting_structure": "a calculated one from the Materials Project"}, "ground_state": {"method": "r²SCAN", "program": "dft", "energy_above_hull_meV_per_atom": 29, "band_gap_eV": 1.61, "magnetic_order": "none"}, "notes_on_the_results": {"notes": ["Spin–orbit coupling doesn't change the gap in r²SCAN on this structure, and so is taken not to change HSE06's.", "The remaining notes are on the crystal's structure and ground state.", "Another structure of this formula, a measured one (COD 9017847) in space group R-3m, lies 29 meV per atom below the crystal."]}, "run_times": {"this_property": ["HSE06 single point with band energies (28 atoms, 54 k-points, bands at 7 k-points): 51 s on 16 vCPUs (AMD EPYC).", "r²SCAN+SOC single point with band energies (28 atoms, 48 k-points, with a search for the band edges): 4.1 min on 16 vCPUs (Intel Xeon).", "Together these used 79 vCPU-minutes.", "Of these, the runs added for a study of the band edges with spin–orbit coupling used 65 vCPU-minutes."]}}